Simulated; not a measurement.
{"material": "amorphous As₄₀Te₅₀Se₁₀", "nominal_atomic_percent": {"As": 40.0, "Se": 10.0, "Te": 50.0}, "how_its_cells_were_made": "A learned potential (a NEP) cooled 6 melts of about 100 atoms (starting temperature 1200 K) at 0.7 K/ps, under 0.3 GPa, and another, PET-MAD, annealed them. VASP, in r²SCAN+rVV10 without spin, then relaxed each glass's atoms and volume at 0 K. The melts were cooled under a load, which was chosen to bring six trial glasses near their measured densities. So fast a quench leaves more disorder than a real glass has, and the composition may really crystallise or unmix.", "cell": "Number 4 of 6. One cell's values scatter about the glass's.", "atoms_in_the_cell": {"As": 40, "Se": 10, "Te": 50}, "structure": {"method": "A learned potential's quench, last relaxed in r²SCAN+rVV10 by our DFT code.", "cubic_cell_side_angstrom": 14.753, "positions_angstrom": {"As": [[6.02, 5.17, 8.54], [13.73, 12.54, 12.25], [4.25, 0.24, 4.24], [14.71, 5.93, 14.19], [1.37, 1.63, 2.6], [0.8, 4.94, 6.84], [5.91, 5.92, 4.01], [8.2, 5.25, 4.8], [2.36, 7.19, 11.68], [3.46, 8.65, 3.24], [3.3, 13.04, 7.29], [2.91, 3.67, 9.76], [14.31, 2.52, 9.32], [5.96, 2.72, 8.51], [2.38, 13.78, 12.51], [4.67, 3.96, 3.1], [12.93, 10.96, 13.96], [4.19, 9.14, 14.53], [1.37, 14.08, 10.22], [11.04, 11.27, 5.91], [4.62, 12.66, 12.33], [10.57, 10.55, 10.75], [10.19, 13.29, 0.56], [10.03, 8.96, 14.08], [1.29, 11.56, 12.28], [7.66, 9.54, 14.45], [11.0, 2.96, 4.97], [10.62, 11.2, 13.17], [12.18, 5.41, 8.66], [3.62, 9.3, 12.13], [13.6, 12.75, 4.37], [1.46, 11.64, 9.78], [8.39, 5.02, 10.73], [12.06, 5.95, 12.1], [1.05, 3.63, 4.11], [6.52, 7.33, 2.01], [12.42, 12.37, 1.18], [2.44, 5.12, 2.67], [4.57, 0.82, 0.83], [8.07, 14.13, 12.94]], "Se": [[2.24, 6.9, 4.31], [3.04, 0.21, 8.73], [4.12, 5.56, 7.13], [6.09, 0.69, 2.74], [0.01, 2.66, 6.96], [1.78, 7.78, 9.42], [8.31, 1.36, 14.19], [11.97, 3.13, 9.43], [12.4, 6.6, 14.45], [0.24, 7.83, 12.66]], "Te": [[14.17, 2.44, 1.13], [7.99, 2.51, 10.19], [9.6, 7.18, 3.5], [6.36, 8.42, 5.85], [14.21, 0.1, 13.83], [13.22, 8.47, 8.03], [11.89, 0.71, 3.92], [13.16, 10.47, 10.31], [3.03, 3.67, 14.0], [8.42, 11.0, 1.68], [10.14, 14.28, 11.18], [5.77, 2.63, 14.1], [6.04, 8.57, 11.27], [5.62, 13.27, 0.0], [3.98, 2.71, 5.32], [9.65, 14.14, 3.07], [10.59, 9.15, 7.43], [1.77, 9.23, 1.01], [7.3, 10.41, 7.59], [4.05, 11.35, 9.2], [4.76, 5.1, 10.88], [8.44, 11.65, 5.34], [13.98, 12.17, 6.92], [9.76, 2.22, 7.25], [7.19, 2.44, 6.17], [2.84, 10.62, 4.79], [0.9, 14.38, 4.42], [5.56, 13.87, 6.26], [7.34, 10.86, 12.14], [4.72, 6.61, 0.21], [9.67, 5.97, 8.54], [10.28, 13.58, 7.03], [4.13, 11.94, 2.7], [9.9, 8.09, 11.58], [8.71, 6.25, 1.09], [4.09, 8.07, 7.65], [11.52, 10.27, 2.49], [13.92, 3.98, 12.59], [9.02, 3.23, 3.3], [0.49, 5.06, 9.61], [6.03, 14.62, 11.19], [13.36, 6.19, 5.95], [2.33, 2.18, 11.83], [12.86, 14.35, 8.16], [14.17, 10.23, 3.67], [10.12, 4.23, 12.54], [13.55, 4.61, 3.14], [1.86, 11.98, 1.1], [11.44, 0.63, 13.96], [8.11, 13.65, 9.19]]}}, "density": {"method": "The volume that VASP's r²SCAN+rVV10 gave after the learned potential's quench.", "known_error": "It was about 4% under the measured density in 32 chalcogenide glasses and films.", "g_per_cm3": 5.26}, "thermal_conductivity": {"method": "Calculated by the harmonic theory of Allen and Feldman, in r²SCAN+rVV10 without spin, by our plane-wave PAW DFT code. That relaxed the cell's atoms again at its volume, to 0.003 eV/Å, and found its force constants by perturbation theory, at 300 eV and Γ. They were interpolated to 4×4×4 wavevectors. The long-ranged forces of the Born charges are left out in this cell, where the filled and empty levels at that k-point, which may be a defect's, lie within 0.5 eV, and the levels there are smeared by 0.05 eV. A mode's diffusivity sums its couplings to the others by the heat flux, and we gave that sum's delta function a Gaussian's standard deviation of 0.31 meV, which is four spacings of the lower half of the modes. The modes have Bose–Einstein statistics, and the structure is frozen at every temperature. Anharmonicity, the long free paths of sound waves, any electrons' heat and a film's interfaces are left out.", "known_error": "It usually reads low, and it failed its check on changes. For about 35 chalcogenide glasses and films at room temperature, it gave a median of about 0.75 of the measured value, and 0.6 to 1.15 for eight in ten. Most bulk selenides read about 0.7, as did Ge₂Sb₂Te₅, the best-measured film, while one laboratory's films and two Te-rich glasses mostly read high. It followed the changes among bulk Ge–Ga–Se glasses, but among like tellurides it did worse than assuming none. Other temperatures are unchecked, and many such glasses soften or crystallise below 600 K.", "cautions": ["Some of these results are doubtful; see the notes after them."], "at_300_k_w_per_m_k": 0.139, "along_x_y_and_z_at_300_k_w_per_m_k": [0.154, 0.138, 0.124], "by_temperature_w_per_m_k": {"100 K": 0.13, "150 K": 0.135, "200 K": 0.137, "250 K": 0.138, "300 K": 0.139, "400 K": 0.139, "500 K": 0.14, "600 K": 0.14}, "notes_on_the_results": {"cautions": ["In this cell, some interpolated modes away from Γ are imaginary, and are left out."]}}, "run_times": ["r²SCAN+rVV10 relaxation, perturbation theory and Allen–Feldman sums in our DFT code (100 atoms): 2,915 s on 16 vCPUs (AMD EPYC)."]}